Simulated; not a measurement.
{"formula": "ZrTiZn4", "space_group": "Pmmm", "property": "plasma frequency and Fermi velocity", "method": {"name": "r²SCAN", "program": "The DFT code and BoltzTraP2 26.3.1", "known_error": "In our tests on 28 metals, its plasma frequencies missed the measured ones by 13% in the median and were mostly too high, most of all in the magnets Fe and FeSn, at 1.7 and 2.6 times the measured."}, "notes": ["BoltzTraP2 interpolated the bands from 198 irreducible k-points. The sums over the Fermi surface are at 300 K, without spin–orbit coupling. The plasma frequency is Drude's, unscreened. All electrons are taken to have one mean free path λ, which isn't calculated. Correlations that make electrons heavier are left out.", "These are the figures of the magnetic order that is given, and can change much with that order.", "The remaining notes are on the crystal's structure and ground state.", "r²SCAN can give a metal moments that are too large, or that the real one lacks, and can choose the wrong order."], "structure": {"cell": {"a": 3.024, "b": 4.275, "c": 7.43}, "sites": [["Zr", "1a", 0, 0, 0], ["Ti", "1g", 0, 0.5, 0.5], ["Zn", "2s", 0.5, 0, 0.3389], ["Zn", "2t", 0.5, 0.5, 0.1735]], "relaxed_in": "r²SCAN", "starting_structure": "a calculated one from the Alexandria database"}, "values": {"plasma_frequency_eV": 3.55, "rms_fermi_velocity_1e5_m_per_s": 3.49, "resistivity_times_mean_free_path_1e-16_ohm_m2": 14.3, "lowest_plasma_frequency_eV": 2.06, "highest_plasma_frequency_eV": 5.39, "resistivity_times_mean_free_path_along_best_axis_1e-16_ohm_m2": 6.34, "resistivity_times_mean_free_path_along_worst_axis_1e-16_ohm_m2": 38.8}, "ground_state": {"method": "r²SCAN", "program": "dft", "energy_above_hull_meV_per_atom": 66, "magnetic_order": "antiferromagnetic"}, "notes_on_the_results": {"notes": ["The plasma frequency is 5.39 eV along a, 2.12 along c and 2.06 along b, with a root mean square of 3.55. On their own k-mesh, these sums have 0.63 states per eV and atom at the Fermi level.", "The resistivity times λ is 6.34 × 10⁻¹⁶ Ω m² along a, 38.4 along c and 38.8 along b, with a harmonic mean of 14.3.", "The remaining notes are on the crystal's structure and ground state.", "The crystal lies 66 meV per atom above another structure of this formula, one from Alexandria in space group F-43m."]}, "run_times": {"this_property": ["r²SCAN single point with band energies, 3 runs (12 atoms, 480 k-points, spin-polarised): from 12 s (bands at 80 k-points) to 92 s (bands at 198 k-points) on 16 vCPUs, summing to 2.1 min.", "BoltzTraP2, band interpolation and Boltzmann transport, 2 runs (12 atoms, 20 bands): 5 s (80 irreducible k-points) and 5 s (198 irreducible k-points) on 4 vCPUs (Intel Xeon).", "Together these used 35 vCPU-minutes."]}}